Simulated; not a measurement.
{"step": "PtCl2(CO)2* → PtCl2(CO)* + CO*", "covered_by": "N(CH3)2*, 6 in the cell, or 3.8 a nm²", "face": "PtSi(011)", "about": "Part of a network of reactions for the thermal atomic layer deposition of PtSi on itself. The slab was cut from the crystal at rev-vdW-DF2's lattice (a = 5.657, b = 3.626, c = 5.967 Å), and is 8.2 Å thick, with its lowest 50% of atoms held and Si outermost. In rev-vdW-DF2 it had the lowest surface energy of 37 endings of 9 low-index faces that aren't polar, each in its smallest cell, at chemical potentials midway between those of the film's equilibria with its two neighbouring solids. In rev-vdW-DF2's tests of this slab with Cl, CO and an adatom, a finer k-mesh than the energies' moved an energy of adsorption by up to 0.02 eV (1.4%), and more held layers by 0.11 eV (9.7%), where the percentages are of those energies' mean size.", "method": "Plane-wave PAW DFT in our DFT code. rev-vdW-DF2 made the structures and vibrations, from starts that learned potentials proposed, and r²SCAN+rVV10, optB88-vdW and RPBE are single points on those structures. optB88-vdW is close kin to rev-vdW-DF2, so their agreement shows little. RPBE has no dispersion, so it binds large fragments too weakly, to the slab and to each other. A star marks what is adsorbed. Energies are electronic, with no zero-point energy unless they say so. PET-MAD ran with D3 dispersion. The slab is Pt48Si48, with its lowest 48 atoms held, in a cell of 1.58 nm² by 27.5 Å, with a dipole correction. Its k-mesh is 2×2 shifted for structures and 2×2 shifted for energies, which are extrapolated from a Gaussian smearing of 0.2 eV. Each energy had a search for lower electronic states. rev-vdW-DF2's also tested for a magnet, and the other methods have spin only where it found one. In a bond or a structure the slab's atoms are marked (s) and the layer's (l), and z is from the slab's highest atom under the layer alone. Atoms count as bonded within 1.22 times the sum of their covalent radii plus 0.1 Å, and hollows of different stacking aren't told apart. Wavenumbers are with the slab held still, so by the reduced mass the stretch of a bond to one of its atoms is too low, by up to about half where that atom is much the lighter. The layer is held still too, so the stretch of a heavy atom's bond to one of its light atoms can be several times too low. The layer's copies are spectators, and whatever the equation names is added to them. Every structure has that same count, which stay whole on the slab but are arranged anew, and its energy is taken against the layer alone, as its own search arranged it, which needn't be the lowest way. What is added can squeeze the spectators into the rest of a small cell, which can cost more than on a wide face at this coverage. Only a metal atom that is added, bare or in a complex, may bond to spectators, and not if one of its ligands is their like. Any other bond to one counts as another species, and so as another step. Whether such a layer would form, or last at a process's temperature, isn't tested here. Each reactant and product is at its lowest found, in a cell of its own with the whole layer. But PtCl2(CO)2* was sought by landing the free molecule, so a lower form may lie behind a barrier. A path may pass through such a form, and the values still count from the given one.", "the_layer_alone_in_rev-vdW-DF2": {"copies_by_their_bonds": {"N to 1 Si": 6}}, "search": "The learned potential PET-MAD began 18 scans and 40 guesses with the bonds half made, tried tops in 112 further arrangements of the spectators, and refined the lowest. DFT tried 4 of its lowest paths, and a lower one may exist. Moves between sites, of the spectators too, are taken to be faster than the step.", "known_errors": ["Against 15 barriers of small molecules on Ru, Rh, Ir and NiAl, derived from measurements (three are those of functionals that match molecular beams, one of them RPBE), the mean absolute error was 0.41 eV (46% of the mean size) in rev-vdW-DF2, 0.50 (55%) in r²SCAN+rVV10, 0.35 (39%) in optB88-vdW and 0.16 (18%) in RPBE. On average rev-vdW-DF2 put the 7 from the gas 0.56 eV (77%) too low, the 5 splittings on the surface 0.29 eV (31%) too low and the 3 recombinations 0.28 eV (22%) too high. In rev-vdW-DF2, 29 differences between them of over 0.2 eV (0.87 on average) were 58% off, and 86% had the right sign. So rev-vdW-DF2 missed our pass mark (0.2 eV and 25%, with differences under 50% off and 85% right in sign). RPBE met it. Trends between faces are barely tested. No measured case had a halogen, a precursor or a large ligand, or was on Mo or a silicide.", "In all 26 whole reactions that were checked against tabulated enthalpies (of metal halides, carbonyls and RuO₄), all four methods put the way from the gaseous precursor to the film too far uphill, by a mean 1.6 to 1.9 eV a molecule (47% to 57% of the mean size). Their spread doesn't show this error, and how it's shared among the steps is unknown.", "That check is of clean faces. Among spectators only two values were checked, water's binding among O on Ru and CO's barrier to burning among O on Rh (with 0.44 of a layer, against the measured 0.5), and the mean absolute error was 0.18 eV (20% of the mean size) in rev-vdW-DF2, 0.33 (37%) in r²SCAN+rVV10, 0.18 (21%) in optB88-vdW and 0.27 (30%) in RPBE. These are too few for a pass.", "A lower arrangement may exist. A fragment that is no step's reactant has seldom had such a start.", "Of 161 random states and tops on covered faces, a search twice as long from another seed found one lower by over 0.1 eV for 29 (18%), by 1.12 eV at most, and only a higher one for 25. It found one for 1 of the 2 that had none.", "In 14 random cases with no spin in the narrower cells, VASP's r²SCAN+rVV10 gave the saddles' heights over their two ends within 0.008 eV of this program's on average (1.0% of their mean size), and 0.04 eV at worst."], "outcome": "The top is a saddle that was converged on DFT's forces, with a negative curvature along its mode. DFT relaxations from its two sides gave the structures before and after it. Those could stop at 0.05 eV/Å, so either may be a shelf and no true minimum. It's the highest point of a path of several stages, not all of which DFT followed. The reactants are still whole on both sides of this saddle, so it only changes how they're bound. A further search went on from there towards the products, and its top lies 0.20 eV lower in rev-vdW-DF2.", "top_above_the_reactants_eV": {"covered": {"rev-vdW-DF2": 0.44, "r²SCAN+rVV10": 0.47, "optB88-vdW": 0.39, "RPBE": 0.78, "range": "0.39 eV, 75% of their mean size (0.08 eV without RPBE)"}}, "top_above_the_free_molecule_eV": {"covered": {"rev-vdW-DF2": -0.44, "r²SCAN+rVV10": -0.86, "optB88-vdW": -0.66, "RPBE": 1.88, "range": "2.74 eV, 285% of their mean size (0.42 eV without RPBE)", "signs": "differ, but only by RPBE's"}}, "rates": {"about": "By transition-state theory, at kT/h over the highest in free energy of the top and the two sides, with no tunnelling, diffusion or count of equivalent paths. Where two fragments meet, a constant is per site, and is to be multiplied by both coverages. The adsorbate's atoms vibrate harmonically on a rigid slab, with imaginary modes and those under 50 cm⁻¹ raised to that, which understates the entropy of what is loosely bound. They leave out the layer's own vibrations and the entropy of its arrangements. The products apart have no energy here, so no rise to them is counted.", "°C": [200, 300, 400], "forward": {"rev-vdW-DF2_zero_point_change_to_the_top_eV": -0.06, "rev-vdW-DF2_prefactor_over_the_top_at_300_°C_per_s": "2.7e+13", "log10_rate_constant_per_s": {"rev-vdW-DF2": [9.3, 10.1, 10.7], "r²SCAN+rVV10": [9.0, 9.8, 10.4], "optB88-vdW": [9.8, 10.5, 11.0], "RPBE": [5.7, 7.1, 8.1], "range": [4.1, 3.4, 2.9], "range_without_RPBE": [0.8, 0.7, 0.6]}}, "from_the_gas": {"about": "Of an ideal gas that is trapped at every collision, and then either leaves or takes this step, on 15 sites a nm². It assumes a free way to where the path begins, which may be a ready hole in the layer, so the real chance may be orders of magnitude lower.", "collisions_per_site_and_s_at_10_Pa": [4500.0, 4100.0, 3800.0], "log10_chance_per_collision_if_the_way_in_is_free": {"rev-vdW-DF2": [-0.2, -0.5, -0.9], "r²SCAN+rVV10": [0.0, 0.0, 0.0], "optB88-vdW": [0.0, 0.0, -0.1], "RPBE": [-24.4, -20.7, -18.2], "range": [24.4, 20.7, 18.2], "range_without_RPBE": [0.2, 0.5, 0.9]}}}, "in_rev-vdW-DF2": {"apart": {"PtCl2(CO)2*": "C to 1 Si; Cl to 1 Si"}, "along_the_path": {"before": {"eV_against_the_top_on_the_structures_mesh": -0.2, "parting_Pt1–C2_Å": 2.09, "bonded": "Pt to 1 Si; C to 1 Si"}, "top": {"eV_against_the_top_on_the_structures_mesh": 0.0, "parting_Pt1–C2_Å": 2.23, "bonded": "Pt to 1 Si; C to 1 Si"}, "after": {"eV_against_the_top_on_the_structures_mesh": -0.16, "parting_Pt1–C2_Å": 2.32, "bonded": "Pt to 1 Si; C to 1 Si"}}, "at_the_top": {"bonds_to_the_slab_Å": {"Pt1–Si(s)": [2.44], "C2–Si(s)": [2.0]}, "own_bonds_Å": {"Pt1–C2": 2.23, "C2–O3": 1.19, "Pt1–C4": 2.0, "C4–O5": 1.15, "Pt1–Cl6": 2.36, "Pt1–Cl7": 2.33}, "bader_charge_e": -1.29, "bader_charges_e": {"Pt1": 0.23, "C2": 0.51, "O3": -1.08, "C4": 1.03, "O5": -1.1, "Cl6": -0.43, "Cl7": -0.45}, "work_function_eV": {"the_layer_alone": 3.67, "with_it": 4.25}, "wavenumbers_cm-1": "156i 15 39 41 57 65 83 98 110 125 143 217 268 308 314 336 353 415 491 1742 1999", "to_the_nearest_spectators_Å": ["Cl7–H(l) 2.49", "Cl6–H(l) 2.59", "Cl7–H(l) 2.61"], "structure_Å": "Pt1 0.00 0.00 2.39; C2 1.19 1.78 1.79; O3 1.84 2.21 2.68; C4 -0.82 -0.51 4.13; O5 -1.50 -0.81 5.01; Cl6 -1.46 1.85 2.27; Cl7 1.57 -1.71 2.43; Si(s) -0.14 -0.66 0.04; Si(s) 1.01 2.49 -0.07; H(l) 2.87 -3.81 2.13; H(l) -3.33 3.63 2.41; H(l) 3.52 0.03 2.39"}}, "notes": ["PtCl2(CO)2* is bound differently on the clean face (Pt to 1 Pt and 1 Si; C to 1 Si; Cl to 1 Pt (×2)), so the two faces' values are of unlike states.", "The clean face's top is no saddle.", "Where a top lies below the reactants or the products, the barrier is only the rise to the higher of those.", "In RPBE the reactant lies above the free molecule at this structure, so barriers and rates from that state mean little there."], "doubts": ["The barrier to getting through the layer from the gas has no estimate here, and may be what limits this step.", "Some of these results are doubtful; see the notes after them."], "notes_on_the_results": {"doubts": ["In rev-vdW-DF2 3 of 6 starts of PtCl2(CO)2* didn't stay as they were. The lowest of those became PtCl(CO)2* + Cl*, 0.66 eV below the given state, which may be short-lived.", "On PET-MAD 21 of 56 starts of PtCl2(CO)2* broke up, so it may split where it reaches the slab, as most of those starts put it in a ready hole in the layer. Its state is only the lowest that stayed whole.", "PtCl2(CO)2* on the clean face has a pose 0.34 eV lower in rev-vdW-DF2 that counts as broken, though its Pt–Cl distance is only 2.81 Å, so its energy depends on where a bond is taken to end.", "In rev-vdW-DF2 4 of 5 starts of PtCl2(CO)2* on the clean face didn't stay as they were. The lowest of those became Pt(CO)2* + 2 Cl*, 2.18 eV below the given state, which may be short-lived.", "On PET-MAD 97 of 112 starts of PtCl2(CO)2* on the clean face broke up, so it may split as it lands. Its state is only the lowest that stayed whole."]}, "run_times": ["a search for a fragment's layers with the learned potential PET-MAD (204 atoms): 10,237 s on 16 vCPUs (AMD EPYC).", "anneals by molecular dynamics, and relaxations with a learned potential, and not DFT (150 atoms): 107 s on one shared H100.", "relaxations with a learned potential, and not DFT (150 atoms): 2 s on one shared H100.", "rev-vdW-DF2 relaxation of a slab in our DFT code, 4 runs (150 atoms): 152 to 258 s each on 16 vCPUs (AMD EPYC).", "rev-vdW-DF2 single point on a slab in our DFT code, with a search for lower electronic states, 4 runs (150 to 157 atoms): 87 to 1,221 s each on 16 vCPUs (AMD EPYC, Intel Xeon).", "a search for a fragment's poses with the learned potential PET-MAD (103 atoms): 3,797 s on 16 vCPUs (Intel Xeon).", "a search for a step's saddles with the learned potential PET-MAD, 3 runs (103 to 157 atoms): 1,743 to 3,183 s each on 16 vCPUs (AMD EPYC, Intel Xeon).", "a search for a fragment's poses among spectators with the learned potential PET-MAD (157 atoms): 1,150 s on 16 vCPUs (Intel Xeon).", "rev-vdW-DF2 search for a saddle and its ends in our DFT code, with the learned potential PET-MAD choosing the steps, 2 runs (157 atoms): 3,119 to 3,733 s each on 16 vCPUs (AMD EPYC, Intel Xeon).", "r²SCAN+rVV10 single point on a slab in our DFT code, with a search for lower electronic states, 2 runs (150 to 157 atoms): 227 to 805 s each on 16 vCPUs (AMD EPYC, Intel Xeon).", "optB88-vdW single point on a slab in our DFT code, with a search for lower electronic states, 2 runs (150 to 157 atoms): 71 to 92 s each on 16 vCPUs (Intel Xeon).", "RPBE single point on a slab in our DFT code, with a search for lower electronic states, 2 runs (150 to 157 atoms): 121 to 129 s each on 16 vCPUs (Intel Xeon).", "rev-vdW-DF2 force constants of an adsorbate by finite differences in our DFT code, 2 runs (157 atoms): 1,518 to 2,397 s each on 16 vCPUs (Intel Xeon)."]}